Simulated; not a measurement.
{"formula": "Sc2Mg3Cu2", "space_group": "Cmmm", "property": "vacancy", "of": {"defect": "Mg vacancy", "site": ["Mg", "2a", 0, 0, 0], "charge": 0}, "method": {"name": "r²SCAN supercell, relaxed in a fixed cell", "program": "dft", "known_error": "In 25 pure metals the vacancy's energy was 0.3 eV from the measured one on average and up to 1.1 eV off; no alloy or metallic compound was checked, and of magnetic compounds only two oxides, whose O vacancies were 0.3 and 0.9 eV too high."}, "notes": ["It is in a supercell of 63 atoms that repeats every 9.8 Å.", "In the compound the chemical potential of Mg is at most its element's, and wherever it is lower, the vacancy costs less by as much.", "An element's sites are numbered in the order in which the structure lists them."], "structure": {"cell": {"a": 4.231, "b": 19.991, "c": 3.259}, "sites": [["Sc", "4i", 0, 0.1775, 0], ["Mg", "2a", 0, 0, 0], ["Mg", "4j", 0, 0.4186, 0.5], ["Cu", "4j", 0, 0.2853, 0.5]], "relaxed_in": "r²SCAN", "starting_structure": "a calculated one from the Alexandria database"}, "values": {"formation_energy_with_its_atom_put_in_its_element_eV": 0.91, "the_same_with_no_atom_moved_eV": 0.99, "element_as": "hcp Mg (space group P6_3/mmc)", "change_of_net_moment_muB": 0.0}, "ground_state": {"method": "r²SCAN", "program": "dft", "energy_above_hull_meV_per_atom": 11, "magnetic_order": "none"}, "notes_on_the_results": {"notes": ["Of the sites that DFT relaxed, the cheapest is Mg1.", "Relaxing moves the nearest atoms: 10 Mg by between 0.09 Å inwards and 0.04 Å outwards; 2 Sc by 0.13 Å outwards.", "A learned potential (PET-OMat) gave DFT its first guesses, and found no other low minimum by pushing the atoms around this vacancy. Also relaxed: Mg2, 0.38 eV higher (its largest move is Mg's 0.08 Å). That comparison is only on the relaxation's coarser k-points."]}, "run_times": {"this_property": ["The learned potential PET-OMat, relaxations of a supercell with a vacancy (62 atoms, 2 defect positions): 43 s on 16 vCPUs (AMD EPYC).", "r²SCAN relaxation in a fixed cell, 3 runs (16 k-points): from 27 s (62 atoms, 3 steps) to 71 s (63 atoms, 4 steps) on 16 vCPUs (Intel Xeon), summing to 2.5 min.", "r²SCAN single point, 7 runs (62 atoms): from 14 s (16 k-points) to 2.4 min (120 k-points) on 16 vCPUs, summing to 6.4 min.", "r²SCAN single point, 2 runs (7 atoms): 10 s (144 k-points) and 30 s (1,080 k-points) on 4 vCPUs (Intel Xeon).", "Together these used 2.6 vCPU-hours.", "Its runs, timed or not, include those on the perfect crystal, but not any shared ones behind its element's energy."]}}